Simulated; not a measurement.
{"formula": "YCrO4", "space_group": "I4_1/amd", "property": "relaxed structure and ground state", "method": {"name": "MS2", "program": "VASP 6.6.1", "in_general": "The crystal is relaxed with density functional theory in VASP, a plane-wave PAW code, using MS2, a meta-GGA functional, with spin. DFT starts from a learned potential's guess (PET-MAD or PET-OMat) where that lies near the starting structure, and from the starting structure too where the guess goes far. A few collinear magnetic orders are tried wherever a moment survives, and the relaxation keeps the starting symmetry unless such an order lowers it. All this is at 0 K, for perfectly ordered crystals, without zero-point energy, spin–orbit coupling, a Hubbard U or long-range dispersion forces. VASP gives the energies, forces and stresses, and our own optimiser moves the atoms and the cell, with the stress corrected for the finite cutoff. In our tests, runs on one structure settled in states up to 0.17 eV per atom apart, and volumes were up to 8% too small.", "caveats": ["The ground state's runs didn't search the filling of the open d or f shell, so a state of lower energy, perhaps with a gap, may have been missed.", "In our tests on magnetic metals, MS2's runs in VASP on one structure settled in states up to 0.17 eV per atom apart."]}, "structure": {"origin_choice": 2, "cell": {"a": 7.133, "c": 6.226}, "sites": [["Y", "4a", 0, 0.75, 0.125], ["Cr", "4b", 0, 0.25, 0.375], ["O", "16h", 0, 0.0661, 0.2023]], "relaxed_in": "MS2", "starting_structure": "a measured one from the Crystallography Open Database", "before_relaxation": {"space_group": "I4_1/amd", "origin_choice": 2, "cell": {"a": 7.112, "c": 6.251}, "sites": [["Y", "4a", 0, 0.75, 0.125], ["Cr", "4b", 0, 0.25, 0.375], ["O", "16h", 0, 0.068, 0.207]]}}, "values": {"volume_Å3_per_atom": 13.2, "density_g_per_cm3": 4.3, "formation_energy_eV_per_atom": -2.694, "band_gap_eV": 0.0, "magnetic_order": "ferromagnetic", "net_spin_moment_μB_per_formula_unit": 1.0, "largest_atomic_spin_moment_μB": 0.76}, "measured": ["Measured at an unlisted temperature: a = 7.112 Å and c = 6.251 Å (Comptes Rendus Hebdomadaires des Seances de l'Academie des Sciences 259, 411, 1964; COD 1008143). The relaxed volume is 0.2% larger. In the measured cell, the relaxed fractional coordinates put every atom within 0.04 Å of its measured place."], "notes_on_the_results": {"notes": ["Relaxed YCrO₄: space group I4_1/amd, 12 atoms in the primitive cell, 13.20 Å³ per atom, 4.30 g/cm³", "Neighbours: Y has 8 O (4 at 2.31 and 4 at 2.42 Å) [distorted YO₈ triangular dodecahedron]. Cr has 4 O at 1.70 Å [CrO₄ tetrahedron, angles 101 to 114°]. O has 1 Cr at 1.70 Å and 2 Y at 2.31 and 2.42 Å. The shortest Y–Cr distance is 3.11 Å, Y–Y 3.89 Å and Cr–Cr 3.89 Å.", "Formation energy: −2.694 eV per atom, from hcp Y (space group P6_3/mmc, ferromagnetic in MS2, unlike the real metal), antiferromagnetic bcc Cr (space group Im-3m) and O₂ molecules.", "Magnetism: ferromagnetic, with a net moment of 1.00 μB per formula unit (μ₀M = 0.147 T). The moments within atomic spheres, whose radii are about 0.4 of each atom's shortest bond and so grow with it, are Cr 0.76 μB.", "This is the lowest state found from 14 collinear starts. On the structure relaxed from parallel spins, rougher runs with fewer k-points give the states these energies in meV per Cr, by the share of Cr–Cr pairs that are opposed: parallel, 0; all at 3.89 Å, all at 5.88 Å and none at 7.13 Å, +4.6; 3/4 at 3.89 Å, 1/4 at 5.88 Å and half at 7.13 Å, +6.5; 1/4 at 3.89 Å, 3/4 at 5.88 Å and half at 7.13 Å, +7.2. With the full k-points, and relaxed only where that promised a gain, the best other state lies 4.1 meV per Cr higher. The list leaves out further states, from +8.9 up.", "The Cr ions lie on a symmetry axis with their d level partly filled, and no run started from a Jahn–Teller distortion that alternates from ion to ion. So MS2 could have missed a gap that needs such a distortion, or an order of the orbitals or charges.", "Band gap (MS2): none, as the valence and conduction bands overlap, by at least 0.12 eV. The density of states at the Fermi level, averaged over about 0.1 eV, is 0.21 per eV per atom. Its spin polarisation is 100%, in favour of the majority spin. It is a half-metal: the minority spin has a gap of 2.84 eV, with the Fermi level 2.16 eV above the gap's lower edge."]}, "run_times": {"this_calculation": ["VASP, MS2 single point, 9 runs (12 atoms, light settings): from 2.4 min (5×5×5 k-mesh) to 13 min (5×5×5 k-mesh, spin-polarised) on 4 vCPUs, summing to 69 min.", "VASP, MS2 single point, 11 runs (spin-polarised): from 7.7 min (24 atoms, 36 k-points, light settings) to 36 min (48 atoms, 32 k-points, light settings) on 16 vCPUs, summing to 2.5 h.", "The learned potential PET-OMat, finite-difference Hessian to precondition DFT's relaxation (12 atoms): 11 s on 4 vCPUs (AMD EPYC).", "VASP, MS2 relaxation (12 atoms, 5×5×5 k-mesh, spin-polarised, 4 steps): 14 min on 16 vCPUs (Intel Xeon).", "VASP, MS2 single point with band energies (12 atoms, 7×7×7 k-mesh, bands at 422 k-points, spin-polarised): 38 min on 16 vCPUs (Intel Xeon).", "Together these used 59 vCPU-hours."]}}